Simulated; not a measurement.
{"material": "amorphous Sn₆₆Zn₂₇Hf₇ oxide", "nominal_atomic_percent": {"Hf": 2.56, "O": 63.37, "Sn": 24.18, "Zn": 9.89}, "how_its_cells_were_made": "The learned potential PET-MAD-S 1.6 cooled 6 melts of about 101 atoms (starting temperature 3200 to 4000 K) at 71 to 88 K/ps, with its pressure corrected to DFT's, to 45% of their starting temperature, and then to 300 K in a few ps. VASP, in r²SCAN+rVV10 without spin, then relaxed each glass's atoms and volume at 0 K. Springs kept the hot anions from pairing. So fast a quench leaves more disorder than a real glass has, and the composition may really crystallise or unmix.", "cell": "Number 6 of 6. One cell's values scatter about the glass's.", "atoms_in_the_cell": {"Hf": 3, "O": 64, "Sn": 24, "Zn": 10}, "structure": {"method": "A learned potential's quench, last relaxed in r²SCAN+rVV10 by our DFT code.", "cubic_cell_side_angstrom": 10.8, "positions_angstrom": {"Hf": [[6.47, 10.01, 4.09], [2.83, 4.35, 10.17], [1.55, 8.82, 4.64]], "O": [[6.03, 5.92, 5.49], [8.31, 6.34, 7.45], [10.0, 3.88, 1.91], [9.29, 0.67, 2.73], [7.91, 9.64, 5.23], [9.78, 8.57, 7.05], [6.96, 10.29, 10.78], [1.18, 3.13, 3.98], [0.72, 4.44, 10.06], [6.69, 1.8, 9.33], [9.22, 6.53, 4.33], [4.66, 10.79, 4.91], [2.38, 2.3, 9.94], [5.71, 0.27, 7.57], [8.44, 0.85, 7.2], [6.51, 3.1, 1.51], [2.94, 10.39, 1.37], [0.42, 5.7, 7.54], [6.86, 1.44, 4.79], [6.48, 0.46, 2.43], [0.38, 10.66, 7.31], [1.34, 2.89, 7.36], [4.39, 8.61, 8.74], [4.59, 7.79, 0.8], [1.8, 5.57, 1.19], [0.89, 1.86, 1.51], [5.84, 5.88, 8.16], [7.24, 8.8, 8.21], [1.58, 0.02, 4.08], [9.26, 10.28, 9.67], [6.86, 7.09, 10.46], [5.49, 8.53, 5.82], [9.48, 6.51, 1.67], [4.2, 3.66, 8.52], [6.64, 3.41, 6.97], [10.33, 9.34, 1.4], [6.81, 5.75, 2.27], [0.93, 7.12, 5.62], [1.6, 8.25, 8.43], [1.89, 8.01, 0.32], [3.98, 5.98, 2.97], [9.36, 3.95, 6.68], [7.98, 8.91, 2.23], [1.05, 7.72, 2.97], [3.3, 3.52, 1.28], [10.35, 9.24, 4.46], [3.09, 6.05, 8.99], [5.86, 8.2, 3.34], [8.51, 1.65, 0.53], [9.92, 1.41, 5.18], [10.46, 2.08, 9.23], [5.26, 3.86, 3.87], [8.97, 4.24, 9.55], [3.22, 0.54, 7.88], [3.78, 1.56, 2.9], [3.46, 5.86, 6.06], [4.64, 5.2, 0.12], [4.53, 1.22, 10.61], [10.06, 7.55, 9.79], [1.29, 10.42, 9.84], [3.98, 2.87, 6.01], [3.31, 8.41, 3.6], [2.85, 8.68, 6.22], [8.31, 3.55, 4.05]], "Sn": [[4.75, 1.76, 8.6], [2.81, 7.23, 1.87], [2.16, 6.81, 7.28], [4.96, 6.85, 9.7], [8.66, 5.11, 2.89], [10.59, 3.93, 8.23], [8.21, 2.53, 5.91], [9.57, 10.37, 6.03], [5.1, 4.47, 2.0], [2.9, 1.55, 1.02], [1.37, 1.19, 8.51], [5.0, 4.6, 6.72], [6.38, 1.39, 0.54], [4.94, 2.03, 4.44], [10.72, 9.17, 8.8], [7.44, 10.7, 8.7], [0.22, 1.4, 3.45], [4.67, 7.06, 4.59], [9.93, 3.02, 0.12], [6.52, 7.64, 1.53], [9.82, 8.05, 2.89], [4.34, 9.75, 6.97], [9.88, 6.65, 6.28], [8.79, 10.45, 0.95]], "Zn": [[1.24, 9.78, 0.96], [2.07, 3.1, 5.63], [7.6, 4.63, 8.24], [2.83, 9.05, 9.76], [1.36, 4.08, 2.31], [3.43, 10.47, 3.28], [8.27, 7.48, 9.21], [0.28, 6.45, 0.15], [7.8, 2.01, 2.94], [6.74, 7.4, 6.86]]}}, "density": {"method": "The volume that VASP's r²SCAN+rVV10 gave after the learned potential's quench.", "known_error": "It was 4% from the measured density (root mean square) in 45 oxide glasses and dense films.", "g_per_cm3": 6.67}, "thermal_conductivity": {"method": "Calculated by the harmonic theory of Allen and Feldman, in r²SCAN+rVV10 without spin, by our plane-wave PAW DFT code. That relaxed the cell's atoms again at its volume, to 0.003 eV/Å, and found its force constants by perturbation theory, at 500 eV and Γ. They were interpolated to 4×4×4 wavevectors, with the long-ranged forces of the Born charges. A mode's diffusivity sums its couplings to the others by the heat flux, and we gave that sum's delta function a Gaussian's standard deviation of 1 meV, which is four spacings of the lower half of the modes. The modes have Bose–Einstein statistics, and the structure is frozen at every temperature. Anharmonicity, the long free paths of sound waves, any electrons' heat and a film's interfaces are left out.", "known_error": "It usually reads low, and it failed its check on films. For about 55 bulk oxide glasses at room temperature, it gave a median 0.8 of the measured value, and 0.65 to 1.1 for eight in ten. About a quarter of those were measured as diffusivities, which we multiplied by our own heat capacities. For 19 oxide and nitride films the median was 0.8 too, but that range was 0.5 to 1.6, and it predicted the changes between one laboratory's films no better than assuming none. In–Zn and In–Ga–Zn oxides read 0.45 to 0.75, and no oxide of Hf or Zr could be checked. Other temperatures are nearly unchecked, and the cold values can be much lower still, as Si₃N₄'s was at 100 K.", "at_300_k_w_per_m_k": 0.833, "along_x_y_and_z_at_300_k_w_per_m_k": [0.862, 0.812, 0.826], "by_temperature_w_per_m_k": {"100 K": 0.444, "150 K": 0.597, "200 K": 0.705, "250 K": 0.78, "300 K": 0.833, "400 K": 0.898, "500 K": 0.934, "600 K": 0.955}}, "dielectric_response": {"method": "Perturbation theory in r²SCAN+rVV10 by our DFT code, on a shifted 2×2×2 mesh, with the ions' part from the harmonic modes at Γ. One soft mode can dominate that part in a cell.", "known_error": "These weren't themselves checked against measurements. In 356 oxide cells both constants were a median 2% above those of a method in VASP, whose static constant erred by about 25% against measured oxides. That one was 1.6 to 1.8 times too high for five of nine films with much La or Zr, and only 0.4 to 0.6 of the four highest measured constants, those of Nb₂O₅, SrTa₂O₆, LaLuO₃ and a bismuth borate.", "electronic_dielectric_constant": 4.27, "static_dielectric_constant": 15.0, "mean_born_charges_e": {"Hf": 4.77, "O": -2.11, "Sn": 4.13, "Zn": 2.18}}, "run_times": ["r²SCAN+rVV10 relaxation, perturbation theory with a field and Allen–Feldman sums in our DFT code (101 atoms): 680 s on 16 vCPUs (AMD EPYC)."]}